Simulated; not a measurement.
{"formula": "Sc2MgPt2", "space_group": "Immm", "property": "orbital make-up of the electronic states", "method": {"name": "r²SCAN, with Löwdin's projections of the states", "program": "our DFT code", "known_error": "In our tests on 61 crystals, our DFT code and VASP agreed within 0.05 eV on a centre and 1 point on a share nine times in ten, but another choice of orbitals often changes a share by 10 to 60% of itself, and typically moves a centre by 0.1 eV, or by 0.3 for an early metal's d and 0.7 for a metal's p."}, "notes": ["Our DFT code projects the states on free atoms' orbitals, made orthogonal by Löwdin's method, and our own script averages over energy, so counts and shares are approximate.", "A shell's centre is the mean energy of the middle 80% of its filled states, over all its element's atoms, and its marks are the means around their 10% and 90% points. Its count includes its share of the bonds, so a formally empty shell has one too.", "Energies are from the Fermi level, and states are counted down to −12 eV, or −17 for Sc 3d. A shell may have gaps between its marks, so its centre is a mean and needn't be a level. Weight in a distant band can pull a mark far out, and the centre too.", "Densities of states are of both spins, and are converged to about 5%, except beside narrow peaks and in dips. Those at the Fermi level are averaged over about 0.1 eV, so beside a steep edge they take in its tail.", "The rest of the states lies in shells that aren't named, such as most elements' outer s, or in no orbital, as between the atoms. Most metals' empty p shells aren't projected on, so their neighbours' counts and shares take in part of that weight.", "The d shell of Sc is wide enough to take in part of the neighbours' states, so its weight in the filled states and at the Fermi level can be too high.", "These states are calculated without spin–orbit coupling, which would split Pt 5d."], "caution": "The crystal's structure or ground state is in some doubt; see the notes after the results.", "structure": {"cell": {"a": 4.351, "b": 5.652, "c": 7.653}, "sites": [["Sc", "4i", 0, 0, 0.2998], ["Mg", "2b", 0, 0.5, 0.5], ["Pt", "4g", 0, 0.2666, 0]], "relaxed_in": "r²SCAN", "starting_structure": "a calculated one from the Alexandria database"}, "values": {"filled_shells": {"Sc 3d": {"electrons_per_atom": 1.8, "centre_eV": -2.37, "lower_mark_eV": -4.9, "upper_mark_eV": -0.2}, "Pt 5d": {"electrons_per_atom": 9.1, "centre_eV": -3.91, "lower_mark_eV": -5.1, "upper_mark_eV": -2.6}}, "states_at_the_fermi_level_per_eV_per_atom": 0.78, "mean_states_per_eV_per_atom_in_ranges_from_the_fermi_level": {"−1.5 to 0 eV": 0.45, "−0.3 to 0 eV": 0.62, "0 to 0.3 eV": 0.64, "0 to 1.5 eV": 0.86}, "shares_at_the_fermi_level_percent": {"Sc 3d": 61, "Pt 5d": 6, "the rest": 33}, "states_at_the_fermi_level_per_eV_per_atom_of_its_element": {"Sc 3d": 1.18, "Pt 5d": 0.12}}, "ground_state": {"method": "r²SCAN", "program": "our DFT code", "energy_above_hull_meV_per_atom": 35, "magnetic_order": "none"}, "notes_on_the_results": {"notes": ["Within 1.5 eV of the Fermi level the density of states, per eV and atom and averaged over about 0.1 eV, is highest (1.17) at +1.45 eV. Within 1.5 eV of the Fermi level it is lowest (0.32) at the lower end of that range.", "The remaining notes are on the crystal's structure and ground state.", "Another structure of this formula, one from OQMD in space group P4/mbm, lies 15 meV per atom below the crystal."]}, "run_times": {"this_property": ["Our DFT code, r²SCAN single point with density of states (5 atoms, 10×10×10 k-mesh, 19×19×19 k-mesh for the density of states): 33 s on 16 vCPUs (Intel Xeon)."]}}